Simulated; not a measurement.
{"formula": "RbTlCl2F2", "space_group": "Cmcm", "property": "refractive index and optical absorption", "method": {"name": "r²SCAN+rVV10 by independent particles, moved to HSE06's gap, without excitons, local fields, phonons or spin–orbit coupling", "program": "dft", "known_error": "In our tests on 54 crystals with direct gaps over 1.2 eV, it missed the refractive index measured below the gap by 3% on average, while Abbe numbers were about a quarter too high, and absorption near the edge was often only half the measured."}, "notes": ["If p, d or f levels of Tl form a band edge, spin–orbit coupling mixes them, which can brighten a weak or forbidden transition, though not one that parity forbids, and can shrink the spread between polarisations.", "The onsets share the error of HSE06's gap. In our tests on 150 semiconductors to which it gave 1 to 4 eV, HSE06 missed the measured gap by 0.3 eV on average, and was up to about 1 eV too narrow in ionic ones.", "The remaining notes are on the crystal's structure and ground state.", "The gap of a halide in r²SCAN+rVV10 is typically 25 to 35% too narrow, by our tests."], "structure": {"cell": {"a": 4.508, "b": 15.18, "c": 8.838}, "sites": [["Rb", "4c", 0, 0.3448, 0.25], ["Tl", "4a", 0, 0, 0], ["Cl", "8f", 0, 0.1587, 0.035], ["F", "4b", 0, 0.5, 0], ["F", "4c", 0, 0.9651, 0.25]], "relaxed_in": "r²SCAN+rVV10", "starting_structure": "a calculated one, made by putting other elements into a structure from the Materials Project or the Crystallography Open Database and relaxing it with the learned potential PET-OMat"}, "values": {"refractive_index_at_long_wavelengths": 1.68, "electronic_permittivity": 2.81, "refractive_index_at_589_nm": 1.71, "refractive_index_at_589_nm_by_polarisation": {"along a": 1.64, "along b": 1.87, "along c": 1.62}, "birefringence_at_long_wavelengths": 0.22, "birefringence_at_589_nm": 0.251, "abbe_number": 25, "onset_of_direct_absorption_at_1_per_μm_eV": 3.88, "onset_above_band_gap_eV": 0.38, "onset_of_direct_absorption_at_10_per_μm_eV": 4.74, "direct_absorption_at_589_nm_per_μm": 0, "efficiency_of_an_ideal_solar_cell_0.5_μm_thick_by_direct_absorption_percent": 0.2}, "ground_state": {"method": "r²SCAN+rVV10", "program": "dft", "energy_above_hull_meV_per_atom": 9, "magnetic_order": "none"}, "notes_on_the_results": {"notes": ["Every transition is moved up by 0.93 eV, which makes the least direct gap 3.68 eV, as in HSE06. The band gap in HSE06 is 3.50 eV, and without phonons nothing is absorbed between the two.", "The transition across r²SCAN+rVV10's least direct gap, at Γ, is forbidden or nearly so: its Kane energy 2|p|²/m is under 0.01 eV. The first transition at that point whose mean Kane energy is 1 eV or more lies 0.84 eV higher.", "Some polarisation reaches 1 per μm at 3.80 eV, and at 4.17 eV all of them do, a spread of 0.37 eV. By axis, it is first reached at 3.80 eV along a, 4.17 eV along b and 3.91 eV along c.", "Up to 11 eV, the mean ε₂, smoothed by 0.1 eV, has peaks of 2.2 at 5.6 eV, 1.8 at 7.1 eV, 2.1 at 9.7 eV and 2.5 at 10.8 eV."]}, "run_times": {"this_property": ["HSE06 single point with band energies (12 atoms, 45 k-points, bands at 5 k-points): 19 s on 16 vCPUs (Intel Xeon).", "r²SCAN+rVV10 single point with independent-particle optics (12 atoms, 72 k-points, 36-point k-mesh for the optics, 106 bands, k·p interpolation between the k-points): 75 s on 4 vCPUs (Intel Xeon).", "r²SCAN+rVV10 single point with independent-particle optics (12 atoms, 72 k-points, 1 k-point for the optics, 25 empty bands): 70 s on 4 vCPUs (Intel Xeon).", "Together these used 15 vCPU-minutes."]}}